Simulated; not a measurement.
{"formula": "Ba3Sr2Si2N6", "space_group": "C2/c", "property": "Seebeck coefficient against doping and temperature", "of": {"carriers": "holes"}, "method": {"name": "Boltzmann equation at a constant relaxation time, on HSE06's bands with spin–orbit coupling, as our own script fitted them to its levels and r²SCAN's", "program": "The DFT code and BoltzTraP2 26.3.1", "known_error": "In our only tests with gaps over 1 eV in r²SCAN, on three oxides and TiCoSb, whose gaps reach 2.2 eV, it fell short of all 14 measured coefficients, typically by a third. Our checks add no k-points between the lines that a note describes, so a value can occasionally be off by several times what they show, above all where many bands cross near an edge, as in a supercell."}, "notes": ["Each mass is that of one parabolic band with as many holes and the same conductivity or Seebeck coefficient.", "The values without an axis are for grains of all orientations side by side. In so low a symmetry the axes are the conductivity's principal ones, which are found anew at each doping and temperature.", "While one sign of carrier conducts, the coefficient depends on how the relaxation time changes with energy, and not on its length. The second set of values has scattering in proportion to the density of states, which in doped crystals missed measurements by more, nearly always falling short, and sometimes had the wrong sign.", "The highest power factor is sought among the dopings of 10¹⁷ to 10²¹ per cm³ that give the coefficient the carriers' own sign, and leave the Fermi level within 0.5 eV of the gap.", "Doping only moves the Fermi level in the static crystal's bands, which is crude at 10²¹ per cm³. Phonon drag and polarons are left out, and whether the crystal can be so doped or so heated isn't calculated.", "The remaining notes are on the crystal's structure and ground state.", "The gap in r²SCAN is typically 20 to 30% too narrow, by our tests."], "structure": {"cell": {"a": 10.289, "b": 6.895, "c": 13.564, "beta": 100.5}, "sites": [["Ba", "4e", 0, 0.1032, 0.25], ["Ba", "8f", 0.0576, 0.2336, 0.9918], ["Sr", "8f", 0.1548, 0.4377, 0.7128], ["Si", "8f", 0.2235, 0.3561, 0.4241], ["N", "8f", 0.0683, 0.4482, 0.3744], ["N", "8f", 0.1601, 0.0841, 0.6509], ["N", "8f", 0.2168, 0.0943, 0.4447]], "relaxed_in": "r²SCAN", "starting_structure": "a guess, made by putting other elements into another crystal's structure, and relaxing or resizing it with learned potentials"}, "values": {"net_doping_per_cm3": [1e+18, 1e+19, 1e+20, 1e+21], "seebeck_coefficient_microvolt_per_K": {"300 K": [612, 415, 224, 86], "600 K": [709, 510, 314, 132], "900 K": [752, 553, 356, 162]}, "seebeck_coefficient_with_scattering_by_density_of_states_microvolt_per_K": {"300 K": [558, 360, 164, 15], "600 K": [640, 442, 246, 71], "900 K": [694, 496, 299, 112]}, "seebeck_coefficient_by_axis_microvolt_per_K": {"best conducting": {"300 K": [603, 405, 214, 74], "600 K": [693, 495, 299, 116], "900 K": [736, 537, 340, 146]}, "second": {"300 K": [615, 417, 226, 87], "600 K": [711, 513, 317, 136], "900 K": [757, 559, 361, 169]}, "third": {"300 K": [667, 469, 279, 122], "600 K": [759, 561, 363, 169], "900 K": [788, 590, 392, 192]}}, "conductivity_over_relaxation_time_1e18_per_ohm_m_s": {"300 K": [0.016, 0.16, 1.6, 12], "600 K": [0.012, 0.12, 1.1, 9.3], "900 K": [0.0087, 0.086, 0.85, 7.2]}, "conductivity_over_relaxation_time_by_axis_1e18_per_ohm_m_s": {"best conducting": {"300 K": [0.031, 0.31, 3.0, 20], "600 K": [0.021, 0.21, 2.0, 15], "900 K": [0.014, 0.14, 1.4, 11]}, "second": {"300 K": [0.012, 0.12, 1.2, 8.7], "600 K": [0.0088, 0.087, 0.86, 7.0], "900 K": [0.0066, 0.066, 0.65, 5.6]}, "third": {"300 K": [0.005, 0.05, 0.53, 6.7], "600 K": [0.0058, 0.058, 0.58, 5.9], "900 K": [0.0052, 0.052, 0.52, 5.0]}}, "fermi_level_below_the_valence_band_top_eV": {"300 K": [-0.12, -0.06, 0.0, 0.11], "600 K": [-0.31, -0.19, -0.07, 0.08], "900 K": [-0.52, -0.34, -0.16, 0.04]}, "conductivity_mass_in_electron_masses": {"300 K": [1.8, 1.8, 1.8, 2.4], "600 K": [2.4, 2.4, 2.5, 3.0], "900 K": [3.3, 3.3, 3.3, 3.9]}, "seebeck_mass_in_electron_masses": {"300 K": [2.5, 2.5, 2.5, 3.0], "600 K": [2.6, 2.6, 2.7, 2.6], "900 K": [2.5, 2.5, 2.5, 2.3]}, "highest_power_factor_over_relaxation_time_1e10_W_per_m_K2_s": {"300 K": 9.8, "600 K": 18, "900 K": 20}, "doping_at_that_power_factor_per_cm3": {"300 K": 5e+20, "600 K": 6e+20, "900 K": 7e+20}, "seebeck_coefficient_at_that_power_factor_microvolt_per_K": {"300 K": 123, "600 K": 176, "900 K": 191}, "gap_of_these_bands_eV": 2.28}, "ground_state": {"method": "r²SCAN", "program": "dft", "energy_above_hull_meV_per_atom": 0, "magnetic_order": "none"}, "notes_on_the_results": {"notes": ["The bands are r²SCAN's, corrected by a fit to HSE06's own levels at 34 k-points. Near the edges the fit misses a point that is left out of it by about 3 meV, on average.", "The bands have a gap of 2.28 eV, against a gap of 1.64 eV in r²SCAN with spin–orbit coupling.", "The sums count the calculated bands' states within 1.2 eV of the band edges, with BoltzTraP2's limit on the Fermi function's argument (fd._FD_XMAX) set to 60. For the second set, our script finds the mean squared velocity at each energy in bins of 0.005 meV, on up to eight randomly shifted k-meshes.", "BoltzTraP2 interpolated the bands from 1,109 k-points that symmetry leaves distinct, and misses further points near the edges by about 1 meV. The crystal's lattice planes lie up to 13.3 Å apart, so each k-point near a band edge was put on a line of 16 across the zone, at right angles to those planes. As a check, the sums were repeated with lines of half as many, and with a Fourier series that is smoother from one line to the next, each time with other random shifts. That changes the given tables of Seebeck coefficients and conductivities by 2% or less, with a coefficient's size taken as at least 86 μV/K and at most 500."]}, "run_times": {"this_property": ["r²SCAN+SOC single point with band energies, 6 runs (26 atoms, 24 k-points): from 14 s (bands at 5 k-points) to 81 s (bands at 46 k-points) on 16 vCPUs, summing to 4.3 min.", "Gaussian-process model of a hybrid's correction to the bands, 3 runs: 1 to 2 s each on 4 vCPUs (AMD EPYC), summing to 5 s.", "HSE06+SOC single point with band energies, 3 runs (26 atoms, 9 k-points, light settings): from 78 s to 3.5 min (both of those: bands at 9 k-points) on 32 vCPUs, summing to 8.1 min.", "r²SCAN+SOC single point with band energies, 13 runs (26 atoms, 24 k-points): from 76 s to 11 min (both of those: bands at 79 k-points) on 16 vCPUs, summing to 48 min.", "BoltzTraP2, band interpolation and Boltzmann transport, 3 runs (26 atoms, 19 bands): from 40 s (561 irreducible k-points) to 52 s (1,109 irreducible k-points) on 4 vCPUs (Intel Xeon), summing to 2.4 min.", "Together these used 19 vCPU-hours."]}}